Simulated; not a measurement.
{"formula": "C10H10N2O8S2Zn", "space_group": "P-1", "property": "electric field gradients and quadrupole couplings", "method": {"name": "r²SCAN+rVV10", "program": "dft", "known_error": "In our tests on 74 crystals, 83 quadrupole couplings of various elements lay typically 10% from the measured ones, and within 25% four times in five, though small ones can be far off."}, "notes": ["The gradients are for atoms at rest. Vzz is the tensor's principal value of largest size. A coupling is the size of eQVzz/h, for the isotope's tabulated quadrupole moment Q (Stone, IAEA, INDC(NDS)-0833, 2021). A site's number counts its element's sites in the structure's order.", "Our tests had no ²H, and no ¹⁴N in a molecule. Where water or a CH₃, NH₃ or NH₄ group turns, a measured coupling is an average, and can be far smaller.", "The remaining notes are on the crystal's structure and ground state.", "The gap in r²SCAN+rVV10 is typically 20 to 30% too narrow, by our tests."], "caution": "Some of these results are doubtful; see the notes after them.", "structure": {"cell": {"a": 8.343, "b": 8.726, "c": 10.064, "alpha": 77.25, "beta": 67.26, "gamma": 87.24}, "sites": [["N", "2i", 0.0019, 0.2057, 0.1809], ["N", "2i", 0.2693, 0.4369, 0.2064], ["H", "2i", 0.0471, 0.6809, 0.8219], ["H", "2i", 0.0505, 0.1336, 0.5789], ["H", "2i", 0.1214, 0.6859, 0.4274], ["H", "2i", 0.1445, 0.8595, 0.5952], ["H", "2i", 0.1411, 0.2606, 0.9561], ["H", "2i", 0.2124, 0.4116, 0.4291], ["H", "2i", 0.2531, 0.752, 0.958], ["H", "2i", 0.2554, 0.9913, 0.9515], ["H", "2i", 0.3157, 0.3227, 0.208], ["H", "2i", 0.3366, 0.4753, 0.9801], ["Zn", "2i", 0.4831, 0.2405, 0.5397], ["C", "2i", -0.003, 0.0504, 0.6836], ["C", "2i", 0.0523, 0.899, 0.6897], ["C", "2i", 0.1088, 0.1678, 0.0547], ["C", "2i", 0.1155, 0.9052, 0.188], ["C", "2i", 0.1606, 0.6438, 0.3267], ["C", "2i", 0.1687, 0.018, 0.0551], ["C", "2i", 0.1722, 0.7424, 0.1931], ["C", "2i", 0.211, 0.4912, 0.3305], ["C", "2i", 0.2377, 0.6819, 0.0656], ["C", "2i", 0.2852, 0.5278, 0.0757], ["O", "2i", 0.1211, 0.5033, 0.8223], ["O", "2i", 0.2757, 0.3359, 0.6584], ["O", "2i", 0.3105, 0.6195, 0.5719], ["O", "2i", 0.3559, 0.9059, 0.7371], ["O", "2i", 0.3654, 0.1608, 0.4335], ["O", "2i", 0.3973, 0.1502, 0.1879], ["O", "2i", 0.3959, 0.9099, 0.3612], ["O", "2i", 0.4356, 0.4868, 0.7467], ["S", "2i", 0.2885, 0.4873, 0.703], ["S", "2i", 0.456, 0.0806, 0.3072]], "relaxed_in": "r²SCAN+rVV10", "starting_structure": "a measured one from the Crystallography Open Database"}, "values": {"sites": {"N1": {"Vzz_1e21_V_per_m2": 2.01, "asymmetry": 0.64, "Vzz_axis": "at 89° to the line to its nearest atom, an H", "isotope": "14N", "quadrupole_coupling_size_MHz": 0.995, "highest_NQR_line_MHz": 0.906}, "N2": {"Vzz_1e21_V_per_m2": 2.03, "asymmetry": 0.65, "Vzz_axis": "at 88° to the line to its nearest atom, an H", "isotope": "14N", "quadrupole_coupling_size_MHz": 1.0, "highest_NQR_line_MHz": 0.913}, "H1": {"Vzz_1e21_V_per_m2": 2.06, "asymmetry": 0.19, "isotope": "2H", "quadrupole_coupling_size_MHz": 0.143, "highest_NQR_line_MHz": 0.114}, "H2": {"Vzz_1e21_V_per_m2": 2.9, "asymmetry": 0.07, "isotope": "2H", "quadrupole_coupling_size_MHz": 0.2, "highest_NQR_line_MHz": 0.154}, "H3": {"Vzz_1e21_V_per_m2": 2.92, "asymmetry": 0.07, "isotope": "2H", "quadrupole_coupling_size_MHz": 0.202, "highest_NQR_line_MHz": 0.155}, "H4": {"Vzz_1e21_V_per_m2": 2.73, "asymmetry": 0.06, "isotope": "2H", "quadrupole_coupling_size_MHz": 0.189, "highest_NQR_line_MHz": 0.144}, "H5": {"Vzz_1e21_V_per_m2": 2.7, "asymmetry": 0.07, "isotope": "2H", "quadrupole_coupling_size_MHz": 0.187, "highest_NQR_line_MHz": 0.143}, "H6": {"Vzz_1e21_V_per_m2": 2.75, "asymmetry": 0.06, "isotope": "2H", "quadrupole_coupling_size_MHz": 0.19, "highest_NQR_line_MHz": 0.145}, "H7": {"Vzz_1e21_V_per_m2": 2.69, "asymmetry": 0.07, "isotope": "2H", "quadrupole_coupling_size_MHz": 0.186, "highest_NQR_line_MHz": 0.143}, "H8": {"Vzz_1e21_V_per_m2": 2.71, "asymmetry": 0.08, "isotope": "2H", "quadrupole_coupling_size_MHz": 0.187, "highest_NQR_line_MHz": 0.144}, "H9": {"Vzz_1e21_V_per_m2": 2.1, "asymmetry": 0.18, "isotope": "2H", "quadrupole_coupling_size_MHz": 0.145, "highest_NQR_line_MHz": 0.116}, "H10": {"Vzz_1e21_V_per_m2": 2.61, "asymmetry": 0.06, "isotope": "2H", "quadrupole_coupling_size_MHz": 0.18, "highest_NQR_line_MHz": 0.138}, "Zn": {"Vzz_1e21_V_per_m2": -3.15, "asymmetry": 0.46, "isotope": "67Zn", "quadrupole_coupling_size_MHz": 9.29, "highest_NQR_line_MHz": 2.68}, "C1": {"Vzz_1e21_V_per_m2": 3.07, "asymmetry": 0.13}, "C2": {"Vzz_1e21_V_per_m2": -3.5, "asymmetry": 0.83}, "C3": {"Vzz_1e21_V_per_m2": -3.43, "asymmetry": 0.77}, "C4": {"Vzz_1e21_V_per_m2": 3.62, "asymmetry": 0.28}, "C5": {"Vzz_1e21_V_per_m2": 3.01, "asymmetry": 0.12}, "C6": {"Vzz_1e21_V_per_m2": 3.24, "asymmetry": 0.26}, "C7": {"Vzz_1e21_V_per_m2": 3.56, "asymmetry": 0.31}, "C8": {"Vzz_1e21_V_per_m2": -3.43, "asymmetry": 0.82}, "C9": {"Vzz_1e21_V_per_m2": 3.3, "asymmetry": 0.27}, "C10": {"Vzz_1e21_V_per_m2": -3.49, "asymmetry": 0.81}, "O1": {"Vzz_1e21_V_per_m2": 13.2, "asymmetry": 0.15, "isotope": "17O", "quadrupole_coupling_size_MHz": 8.19, "highest_NQR_line_MHz": 2.45}, "O2": {"Vzz_1e21_V_per_m2": 13.8, "asymmetry": 0.31, "isotope": "17O", "quadrupole_coupling_size_MHz": 8.54, "highest_NQR_line_MHz": 2.52}, "O3": {"Vzz_1e21_V_per_m2": 13.9, "asymmetry": 0.26, "isotope": "17O", "quadrupole_coupling_size_MHz": 8.64, "highest_NQR_line_MHz": 2.56}, "O4": {"Vzz_1e21_V_per_m2": 12.6, "asymmetry": 0.04, "isotope": "17O", "quadrupole_coupling_size_MHz": 7.8, "highest_NQR_line_MHz": 2.34}, "O5": {"Vzz_1e21_V_per_m2": 13.9, "asymmetry": 0.3, "isotope": "17O", "quadrupole_coupling_size_MHz": 8.61, "highest_NQR_line_MHz": 2.54}, "O6": {"Vzz_1e21_V_per_m2": 13.1, "asymmetry": 0.12, "isotope": "17O", "quadrupole_coupling_size_MHz": 8.13, "highest_NQR_line_MHz": 2.43}, "O7": {"Vzz_1e21_V_per_m2": 13.8, "asymmetry": 0.31, "isotope": "17O", "quadrupole_coupling_size_MHz": 8.53, "highest_NQR_line_MHz": 2.51}, "O8": {"Vzz_1e21_V_per_m2": 12.4, "asymmetry": 0.04, "isotope": "17O", "quadrupole_coupling_size_MHz": 7.7, "highest_NQR_line_MHz": 2.31}, "S1": {"Vzz_1e21_V_per_m2": -2.36, "asymmetry": 0.82, "isotope": "33S", "quadrupole_coupling_size_MHz": 3.97, "highest_NQR_line_MHz": 2.19}, "S2": {"Vzz_1e21_V_per_m2": -2.38, "asymmetry": 0.83, "isotope": "33S", "quadrupole_coupling_size_MHz": 3.99, "highest_NQR_line_MHz": 2.21}}}, "ground_state": {"method": "r²SCAN+rVV10", "program": "dft", "energy_above_hull_meV_per_atom": 193, "magnetic_order": "none"}, "notes_on_the_results": {"notes": ["By Löwdin's projections, N1's p orbital along the axis of Vzz holds 1.19 electrons, and the two across it 1.36 each on average; N2's p orbital along the axis of Vzz holds 1.19 electrons, and the two across it 1.35 each on average. These counts move charge from anions to cations, so they compare only between sites with like neighbours, and to about 0.03 electron. In our tests an imbalance of under 0.2 electron followed the gradient poorly.", "Where the asymmetry is near 1, Vzz's sign and axis say little."]}, "run_times": {"this_property": ["r²SCAN+rVV10 single point with electric field gradients (66 atoms, 72 k-points): 40 s on 16 vCPUs (AMD EPYC).", "r²SCAN+rVV10 single point (66 atoms, 72 k-points): 62 s on 16 vCPUs (AMD EPYC).", "Together these used 27 vCPU-minutes."]}}